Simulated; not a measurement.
{"formula": "V2S3", "space_group": "P-1", "property": "relaxed structure and formation energy", "method": {"name": "r²SCAN", "program": "dft", "known_error": "On magnetic metals in our tests, it missed measured formation enthalpies by 0.08 eV per atom and volumes by 2% on average. Its competing phases and elements may have used any of our builds. Put on one zero, their energies agreed within 0.13 meV per atom in nine of ten, but about one magnetic run in fifty ended in another state."}, "notes": ["A learned potential took the relaxation's first steps, and DFT finished it. No distortion of lower symmetry was looked for, except any that an order of spins or orbitals brings, so the crystal may be unstable against one.", "The hull is built from a list of measured and predicted phases of these elements, in the same method. Most of those were relaxed by a learned potential and then loosely by DFT, which in a few left the potential's cell as it was.", "In our tests the cohesive energies of 22 transition metals missed by 0.4 eV per atom on average, and a compound carries its elements' errors in proportion.", "The states at the Fermi level are averaged over about 0.1 eV.", "A label such as V1 counts that element's sites, in the structure's order.", "The formation energy is relative to bcc V and orthorhombic S₈.", "Without a U, r²SCAN can turn an insulating sulfide or selenide with moments into a metal, as r²SCAN did GaV₄S₈ in our tests, though most such metals had no gap in HSE06 either.", "r²SCAN can give a metal moments that are too large, or that the real one lacks, and can choose the wrong order.", "r²SCAN's large moments on V made several metals' volumes over 5% too large in our tests."], "caution": "Some of these results are doubtful; see the notes after them.", "values": {"formation_energy_eV_per_atom": -1.218, "energy_above_hull_meV_per_atom": 18, "cohesive_energy_eV_per_atom": 4.86, "band_gap_eV": 0.0, "states_at_fermi_level_per_eV_per_atom": 0.26, "unenhanced_sommerfeld_coefficient_mJ_per_K2_per_mol_of_atoms": 0.62, "density_g_per_cm3": 3.82, "volume_Å3_per_atom": 17.23, "magnetic_order": "antiferromagnetic", "kind_of_order_is_decided_in_this_method": false, "net_moment_μB_per_formula_unit": 0.0, "dimensions_of_bonding": 3, "is_polar": false, "nearest_neighbours_Å": {"V–S": 2.35}, "neighbours": {"V1 and V3": "6 S at 2.35 to 2.50 Å and 1 V at 2.95 to 2.98 Å [VS₆ octahedron, angles 84 to 95°]", "V2": "6 S at 2.36 to 2.45 Å [VS₆ octahedron, angles 85 to 94°]", "V4": "6 S (3 at 2.41, 1 at 2.42 and 2 at 2.43 Å) and 2 V at 2.95 and 2.98 Å [VS₆ octahedron, angles 85 to 95°]", "S1, S2, S3 and S6": "4 V at 2.35 to 2.50 Å", "S4 and S5": "4 V at 2.40 to 2.46 Å"}, "lowest_mixture_of_other_formulas": [{"formula": "V5S8", "space_group": "C2/m", "share_of_atoms": 0.65, "formation_energy_eV_per_atom": -1.2, "structure_is_from": "the Materials Project"}, {"formula": "V3S4", "space_group": "C2/m", "share_of_atoms": 0.35, "formation_energy_eV_per_atom": -1.304, "structure_is_from": "the Materials Project"}], "energy_above_that_mixture_meV_per_atom": 18}, "measured": ["Measured on V2S3 (phase not stated): density 4.72 g/cm³ (294 K).", "Measured on V2S3 (phase not stated): density 4.7 g/cm³ (specific gravity).", "Measured on V2S3 (phase not stated): density 4.7 g/cm³ (288 to 298 K)."], "structure": {"cell": {"a": 5.995, "b": 6.615, "c": 8.816, "alpha": 99.78, "beta": 90.2, "gamma": 90.03}, "sites": [["V", "2i", 0.2323, 0.1001, 0.0758], ["V", "2i", 0.2357, 0.7471, 0.7454], ["V", "2i", 0.243, 0.4126, 0.4284], ["V", "2i", 0.2609, 0.7556, 0.2484], ["S", "2i", 0.0751, 0.0828, 0.8286], ["S", "2i", 0.0854, 0.4253, 0.1718], ["S", "2i", 0.0875, 0.7512, 0.4972], ["S", "2i", 0.4106, 0.7667, 0.9971], ["S", "2i", 0.4183, 0.0933, 0.3239], ["S", "2i", 0.4216, 0.4228, 0.668]], "relaxed_in": "r²SCAN", "before_relaxation": {"source": "a calculated one from the Open Quantum Materials Database", "space_group": "R-3", "cell": {"a": 5.687, "c": 17.236}, "sites": [["V", "3a", 0, 0, 0], ["V", "3b", 0, 0, 0.5], ["V", "6c", 0, 0, 0.1676], ["S", "18f", 0.0001, 0.332, 0.4165]]}}, "notes_on_the_results": {"notes": ["The crystal's relaxation began in space group R-3 with 10 atoms in the primitive cell, and didn't keep that symmetry.", "Through their 6 S, V1 and V3 each share a face with 1 V, edges with 6 V, and corners with 3 V (V–S–V 129 to 133°). Through its 6 S, V2 shares edges with 6 V, and corners with 6 V (V–S–V 132 to 137°). Through its 6 S, V4 shares faces with 2 V, and corners with 12 V (V–S–V 129 to 137°).", "Another structure of this formula, one from Alexandria in space group P2_1/m, lies 1 meV per atom below the crystal, which counts as a tie, and has nearly the same volume.", "The magnetic order is undecided, since the states that were compared may fill their orbitals differently.", "Against the structure on which the magnetic orders were first compared, the lowest one's relaxation strains the crystal by up to 3.4% and shifts atoms by up to 0.17 Å."]}, "run_times": {"relaxation_and_ground_state": ["The learned potential PET-OMat, first guess at the structure, which DFT may not use (10 atoms): 9 s on 4 vCPUs (AMD EPYC).", "r²SCAN single point, 2 runs (10 atoms): 7 s (4×4×4 k-mesh, spin-polarised) and 8 s (320 k-points, light settings) on 4 vCPUs (Intel Xeon).", "r²SCAN single point, 18 runs (spin-polarised): from 6 s (10 atoms, 320 k-points, light settings) to 87 s (40 atoms, 112 k-points) on 16 vCPUs, summing to 6.3 min.", "r²SCAN relaxation, 6 runs (spin-polarised): from 8 s (10 atoms, 6×6×6 k-mesh, 3 steps) to 2.9 min (40 atoms, 60 k-points, 10 steps) on 16 vCPUs (AMD EPYC), summing to 5.2 min.", "r²SCAN single point with band energies (40 atoms, 112 k-points, bands at 192 k-points, spin-polarised): 4.5 min on 16 vCPUs (AMD EPYC).", "Together these used 4.3 vCPU-hours."]}}